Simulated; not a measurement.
{"formula": "Yb2P2O7", "space_group": "C2/m", "property": "spin–orbit splittings at the band edges", "method": {"name": "r²SCAN with spin–orbit coupling", "program": "dft", "known_error": "In our tests on 11 semiconductors with no atom heavier than tellurium, r²SCAN's split-off energies were typically 5% under the measured ones (in Carrier and Wei, arXiv:cond-mat/0403409), while its gaps are usually too narrow, and its spin splittings have had only one test against measurement (Sakano et al., arXiv:1205.3005)."}, "notes": ["The bands, and so the gap, were made self-consistent with spin–orbit coupling, with no atom moved.", "The remaining notes are on the crystal's structure and ground state.", "r²SCAN binds trivalent Yb too weakly, by about 0.6 eV for each Yb atom beyond its usual error, and divalent YbCl₂ by 0.4, in our tests against measurement.", "r²SCAN puts ytterbium's filled 4f states too high, so the real gap may be much wider than r²SCAN's.", "With spin–orbit coupling a gap in r²SCAN is usually too narrow, so it needn't be nearer the real one than the gap without."], "structure": {"cell": {"a": 6.892, "b": 9.234, "c": 4.688, "beta": 100.58}, "sites": [["Yb", "4g", 0, 0.3072, 0], ["P", "4i", 0.2135, 0, 0.413], ["O", "2c", 0, 0, 0.5], ["O", "4i", 0.3594, 0, 0.698], ["O", "8j", 0.2261, 0.1372, 0.236]], "relaxed_in": "r²SCAN", "starting_structure": "a calculated one from the Alexandria database"}, "values": {"r²SCAN_gap_without_the_coupling_eV": 0.16, "r²SCAN_gap_with_the_coupling_eV": 0.0}, "ground_state": {"method": "r²SCAN", "program": "dft", "energy_above_hull_meV_per_atom": 122, "magnetic_order": "none"}, "notes_on_the_results": {"notes": ["With the coupling any gap is under 0.05 eV in this functional, so there are no band edges to tell of.", "The remaining notes are on the crystal's structure and ground state.", "Spin–orbit coupling takes the ground state's density of states at the Fermi level from 0.00 to 1.54 per eV per atom."]}, "run_times": {"this_property": ["r²SCAN+SOC single point with band energies (11 atoms, 120 k-points, with a search for the band edges over many further k-points): 16 s on 16 vCPUs (AMD EPYC)."]}}